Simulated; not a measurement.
{"formula": "LaAs2", "space_group": "P2_1/c", "property": "lattice thermal conductivity", "of": {"temperature_K": 300}, "method": {"name": "the phonons' Boltzmann equation with three-phonon, four-phonon and isotope scattering, and wave-like tunnelling between branches, on forces from r²SCAN+rVV10", "program": "The DFT code, phono3py 4.13 and FourPhonon 1.3, with our own scripts for the force constants", "known_error": "In our test of r²SCAN near 300 K on 44 crystals that are bonded in three dimensions, it lay typically 13% above single crystals' measured values and 50% above polycrystals', and one in ten was off by a factor of 2."}, "notes": ["The conductivity is a mean over directions, for the perfect lattice as it is at 0 K, whether or not that survives to this temperature.", "The force constants were fitted to the forces in 118 randomly displaced supercells, with Born charges found by perturbation theory with r²SCAN.", "The strongest bonds set the cubic forces' share, which says little of a loosely held atom.", "The carriers' medians are weighted by the heat that each mode carries, and that of the free path needn't be the product of the other two. These medians follow whichever modes still carry the heat, so more scattering can raise them.", "Branches are counted from the lowest at each wavevector.", "The phonons' mesh has 675 wavevectors, and a listed mode's share of the heat is that of all its equivalent wavevectors together. The modes nearest Γ also stand for the longer waves that the mesh misses, so their shares, and those of the lowest frequencies, depend on the mesh.", "Tunnelling between branches is in the conductivity, and is left out of the shares of the heat and of the medians.", "The grains' walls are taken to scatter every phonon. The values by axis within one grain have the bulk crystal's tunnelling.", "An element's sites are numbered in the order in which the structure lists them.", "Wavevectors q are in the reciprocal axes of the conventional cell."], "caution": "The crystal's structure or ground state is in some doubt; see the notes after the results.", "values": {"conductivity_W_per_m_K": 4.6, "conductivity_by_axis_W_per_m_K": {"a": 5.0, "b": 3.9, "c": 4.7}, "principal_conductivities_W_per_m_K": [3.9, 4.6, 5.2], "isotopically_pure_conductivity_W_per_m_K": 4.6, "conductivity_in_100_nm_grains_W_per_m_K": 3.0, "conductivity_by_axis_within_one_100_nm_grain_W_per_m_K": {"a": 3.5, "b": 2.5, "c": 3.0}, "frequency_below_which_heat_is_carried_in_100_nm_grains_cm-1": {"50%": 63, "90%": 117}, "percent_of_heat_by_the_lowest_three_branches_in_100_nm_grains": 50, "lattice_thermal_diffusivity_mm2_per_s": 2.9, "isochoric_heat_capacity_MJ_per_m3_K": 1.59, "heat_carriers": {"median_free_path_nm": 38, "median_speed_km_per_s": 2.2, "median_lifetime_ps": 15, "percent_of_heat_capacity_that_carries_half_the_heat": 1.4}, "frequency_below_which_heat_is_carried_cm-1": {"50%": 48, "90%": 110}, "percent_of_heat_by_frequency_cm-1": {"0 to 20": 11, "20 to 40": 29, "40 to 60": 22, "60 to 80": 13, "80 to 100": 11, "100 to 120": 9, "120 to 140": 3, "over 140": 2}, "percent_of_heat_by_branch": {"1": 26, "2": 17, "3": 22, "4": 5, "5": 6, "6": 3, "7 to 36": 22}, "modes_that_carry_the_most_heat": [{"branch": 3, "at": "q = (0, 1/9, 1/5)", "equivalent_wavevectors": 4, "frequency_cm-1": 36, "speed_km_per_s": 4.2, "lifetime_ps": 53, "percent_of_heat": 2.8}, {"branch": 3, "at": "q = (1/15, 0, 0)", "equivalent_wavevectors": 2, "frequency_cm-1": 23, "speed_km_per_s": 4.2, "lifetime_ps": 96, "percent_of_heat": 2.6}, {"branch": 1, "at": "q = (0, 1/9, 0)", "equivalent_wavevectors": 2, "frequency_cm-1": 14, "speed_km_per_s": 2.5, "lifetime_ps": 200, "percent_of_heat": 2.0}, {"branch": 1, "at": "q = (0, 0, 1/5)", "equivalent_wavevectors": 2, "frequency_cm-1": 16, "speed_km_per_s": 2.5, "lifetime_ps": 170, "percent_of_heat": 1.9}, {"branch": 1, "at": "q = (1/15, 1/9, 0)", "equivalent_wavevectors": 4, "frequency_cm-1": 17, "speed_km_per_s": 2.1, "lifetime_ps": 150, "percent_of_heat": 1.9}, {"branch": 3, "at": "q = (0, 1/9, 0)", "equivalent_wavevectors": 2, "frequency_cm-1": 22, "speed_km_per_s": 4.0, "lifetime_ps": 73, "percent_of_heat": 1.8}, {"branch": 3, "at": "q = (0, 0, 1/5)", "equivalent_wavevectors": 2, "frequency_cm-1": 29, "speed_km_per_s": 4.4, "lifetime_ps": 43, "percent_of_heat": 1.6}, {"branch": 3, "at": "q = (1/15, 1/9, 0)", "equivalent_wavevectors": 4, "frequency_cm-1": 33, "speed_km_per_s": 4.2, "lifetime_ps": 27, "percent_of_heat": 1.3}], "heat_capacity_weighted_anharmonic_linewidth_percent_of_frequency": 1.0, "cubic_forces_at_classical_thermal_displacements_percent_of_harmonic": 19, "four_phonon_percent_of_heat_carrying_phonons_scattering": 4, "tunnelling_percent_of_conductivity": 2}, "structure": {"cell": {"a": 4.24, "b": 6.935, "c": 10.683, "beta": 106.6}, "sites": [["La", "4e", 0.0877, 0.1847, 0.361], ["As", "4e", 0.284, 0.6228, 0.4506], ["As", "4e", 0.4649, 0.15, 0.6704]], "relaxed_in": "r²SCAN+rVV10", "starting_structure": "a calculated one from the Materials Project"}, "ground_state": {"method": "r²SCAN+rVV10", "program": "dft", "energy_above_hull_meV_per_atom": 0, "magnetic_order": "none"}, "notes_on_the_results": {"notes": ["The direction of the lowest principal value lies along b.", "The conductivity would be 5% higher without four-phonon scattering, and 1% lower in the relaxation-time approximation.", "Our own correction for the longest sound waves, which phono3py's mesh samples poorly, gives 11% of the conductivity.", "Tunnelling isn't calculated again for the mean values without four-phonon scattering, with one isotope of each element and in grains, but is held at 0.11 W/(m K).", "By the fitted force constants, the lowest optical mode at Γ is 71 cm⁻¹, moving the atoms mostly along b, with 75% of its kinetic energy on As (49% on As1 and 26% on As2) and 25% on La; and the lowest mode of the waves that double the cell, at q = (0, 0, 1/2), is 40 cm⁻¹, moving the atoms mostly along b, with 52% of its kinetic energy on As (26% on As2 and 25% on As1) and 48% on La. Under 40 cm⁻¹ the fit can be off by tens of cm⁻¹, and can hide a weak instability.", "A separate calculation of its harmonic spectrum, by frozen waves, found no imaginary mode at its own wavevectors.", "The remaining notes are on the crystal's structure and ground state.", "In r²SCAN+rVV10, a gap as narrow as this crystal's is often half the real one, or less."]}, "run_times": {"this_property": ["Drawing of randomly displaced supercells: 1 s on 4 vCPUs (Intel Xeon).", "r²SCAN+rVV10 single point, 122 runs: from 24 s (36 atoms, 24 k-points) to 2.9 min (60 atoms, 40 k-points) on 16 vCPUs, summing to 1.8 h.", "r²SCAN DFPT permittivity and Born charges with their ground state (12 atoms, 72 k-points, further k-points of its own for the field's response): 2.2 min on 16 vCPUs (AMD EPYC).", "phono3py and FourPhonon, phonon Boltzmann transport with three-phonon scattering and randomly sampled four-phonon processes, after a fit of force constants to given forces (12 atoms, 675 three-phonon q-points): 7.1 min on 16 vCPUs (Intel Xeon).", "Together these used 31 vCPU-hours."]}}